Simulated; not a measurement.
{"series": "Crystals in Fm-3m with 1 La and 1 X in the primitive cell: Hall coefficients", "what_changes": "the element X, and at times its site or the structure's type", "about": "These values are gathered from the members' own records, and the series may have further members that aren't given here. A pair of members is compared in the methods that have both. The methods disagree on it if two put it in opposite orders, each by more than any stated margin, and it's otherwise too close to tell if one is within that margin. Signs are counted likewise. A percentage is null where the mean size is within the margin. Agreement between methods doesn't show that they're right.", "quantities": [{"quantity": "the mean weak-field Hall coefficient at 295 K, for equal mean free paths, in 1e-10 m³/C", "methods_and_checks": ["Plane-wave PAW DFT, on perfect crystals at zero pressure, some of which may really be disordered, or stable only at another pressure or temperature. The main method is r²SCAN. Every method takes the main one's 0 K lattice. The transport is semiclassical, and the scattering isn't calculated: all states are assumed to have equal paths. The mean is a third of the Hall tensor's trace, and is negative for electrons. Our Hall coefficients missed their lab check, which was fixed beforehand for equal paths. In 15 nonmagnetic compounds at room temperature, two of them silicides and none an aluminide, the main method's differed from the measured ones by a median 59%, with one sign wrong, and 5 of 14 elements' signs were wrong too. For equal times the compounds' differed by 57%, with no sign wrong. With the phonons' own scattering they differed by 39%, with no sign wrong, in the 14 that gave a value. Most of the measurements are of films or were read off figures, and three doubtful ones were left out. Other studies of three of our worst misses, which we looked for only afterwards, differ from those used by up to tenfold and lie nearer to ours, so these figures may overstate our errors up to twofold."], "members": [{"member": "LaS (Fm-3m)", "note": "Dispersion may matter to its structure, and was left out, so any weakly bound layers or chains may lie too far apart.", "r²SCAN": -2.69, "PBEsol": -2.72, "LAK": -2.68, "HSE06": -2.77, "r²SCAN with spin–orbit coupling": -2.67}, {"member": "LaSe (Fm-3m)", "note": "Dispersion may matter to its structure, and was left out, so any weakly bound layers or chains may lie too far apart.", "r²SCAN": -2.87, "PBEsol": -2.94, "LAK": -2.77, "HSE06": -2.85, "r²SCAN with spin–orbit coupling": -2.85}, {"member": "LaSb (Fm-3m)", "note": "Dispersion may matter to its structure, and was left out, so any weakly bound layers or chains may lie too far apart. In r²SCAN, LAK, HSE06 and r²SCAN with spin–orbit coupling its Fermi surface is small, so a slight shift of its bands or slight doping could change these values greatly. In r²SCAN its bands' parts of the mean Hall coefficient for equal paths nearly cancel, so unequal scattering could change even its sign.", "r²SCAN": -96.9, "PBEsol": -26.6, "LAK": -88.3, "HSE06": -48.1, "r²SCAN with spin–orbit coupling": -75.3}, {"member": "LaTe (Fm-3m)", "note": "Dispersion may matter to its structure, and was left out, so any weakly bound layers or chains may lie too far apart.", "r²SCAN": -3.29, "PBEsol": -3.28, "LAK": -3.36, "HSE06": -3.41, "r²SCAN with spin–orbit coupling": -3.13}, {"member": "LaBi (Fm-3m)", "note": "Dispersion may matter to its structure, and was left out, so any weakly bound layers or chains may lie too far apart. In r²SCAN, LAK and HSE06 its Fermi surface is small, so a slight shift of its bands or slight doping could change these values greatly. The mean Hall coefficient's sign depends on the scattering: r²SCAN's for equal paths is the opposite of that for the phonons' own scattering in PBEsol, and so may be wrong. In r²SCAN its bands' parts of the mean Hall coefficient for equal paths nearly cancel, so unequal scattering could change even its sign.", "r²SCAN": -81.2, "PBEsol": -26.2, "LAK": -35.9, "HSE06": -38.2, "r²SCAN with spin–orbit coupling": -31.9}], "agreement": {"margin": 0.05, "all methods": {"on_each_member's_sign": {"agree": 5, "disagree": 0}, "on_each_pair's_order": {"agree": 10, "disagree": 0}}, "PBEsol against r²SCAN": {"on_each_member's_sign": {"agree": 5, "disagree": 0}, "on_each_pair's_order": {"agree": 10, "disagree": 0}, "mean_difference": 25.0, "mean_absolute_difference_as_percent_of_the_mean_size": 67.1, "mean_absolute_difference_in_changes_between_members_as_percent_of_their_mean_size": 73.4}, "LAK against r²SCAN": {"on_each_member's_sign": {"agree": 5, "disagree": 0}, "on_each_pair's_order": {"agree": 10, "disagree": 0}, "mean_difference": 10.8, "mean_absolute_difference_as_percent_of_the_mean_size": 28.9, "mean_absolute_difference_in_changes_between_members_as_percent_of_their_mean_size": 37.2}, "HSE06 against r²SCAN": {"on_each_member's_sign": {"agree": 5, "disagree": 0}, "on_each_pair's_order": {"agree": 10, "disagree": 0}, "mean_difference": 18.3, "mean_absolute_difference_as_percent_of_the_mean_size": 49.2, "mean_absolute_difference_in_changes_between_members_as_percent_of_their_mean_size": 52.8}, "r²SCAN with spin–orbit coupling against r²SCAN": {"on_each_member's_sign": {"agree": 5, "disagree": 0}, "on_each_pair's_order": {"agree": 10, "disagree": 0}, "mean_difference": 14.2, "mean_absolute_difference_as_percent_of_the_mean_size": 38.0, "mean_absolute_difference_in_changes_between_members_as_percent_of_their_mean_size": 45.0}}}, {"quantity": "the mean weak-field Hall coefficient at 295 K, for equal relaxation times, in 1e-10 m³/C", "methods_and_checks": ["Plane-wave PAW DFT, on perfect crystals at zero pressure, some of which may really be disordered, or stable only at another pressure or temperature. The main method is r²SCAN. Every method takes the main one's 0 K lattice. The transport is semiclassical, and the scattering isn't calculated: all states are assumed to have equal times. The mean is a third of the Hall tensor's trace, and is negative for electrons. Our Hall coefficients missed their lab check, which was fixed beforehand for equal paths. In 15 nonmagnetic compounds at room temperature, two of them silicides and none an aluminide, the main method's differed from the measured ones by a median 59%, with one sign wrong, and 5 of 14 elements' signs were wrong too. For equal times the compounds' differed by 57%, with no sign wrong. With the phonons' own scattering they differed by 39%, with no sign wrong, in the 14 that gave a value. Most of the measurements are of films or were read off figures, and three doubtful ones were left out. Other studies of three of our worst misses, which we looked for only afterwards, differ from those used by up to tenfold and lie nearer to ours, so these figures may overstate our errors up to twofold."], "members": [{"member": "LaS (Fm-3m)", "note": "Dispersion may matter to its structure, and was left out, so any weakly bound layers or chains may lie too far apart.", "r²SCAN": -2.83, "PBEsol": -2.83, "LAK": -2.82, "HSE06": -2.82, "r²SCAN with spin–orbit coupling": -2.83}, {"member": "LaSe (Fm-3m)", "note": "Dispersion may matter to its structure, and was left out, so any weakly bound layers or chains may lie too far apart.", "r²SCAN": -3.14, "PBEsol": -3.14, "LAK": -3.14, "HSE06": -3.12, "r²SCAN with spin–orbit coupling": -3.15}, {"member": "LaSb (Fm-3m)", "note": "Dispersion may matter to its structure, and was left out, so any weakly bound layers or chains may lie too far apart. In r²SCAN, LAK, HSE06 and r²SCAN with spin–orbit coupling its Fermi surface is small, so a slight shift of its bands or slight doping could change these values greatly. In r²SCAN its bands' parts of the mean Hall coefficient for equal paths nearly cancel, so unequal scattering could change even its sign.", "r²SCAN": -227.0, "PBEsol": -61.7, "LAK": -189.0, "HSE06": -82.7, "r²SCAN with spin–orbit coupling": -91.2}, {"member": "LaTe (Fm-3m)", "note": "Dispersion may matter to its structure, and was left out, so any weakly bound layers or chains may lie too far apart.", "r²SCAN": -3.7, "PBEsol": -3.67, "LAK": -3.68, "HSE06": -3.6, "r²SCAN with spin–orbit coupling": -3.69}, {"member": "LaBi (Fm-3m)", "note": "Dispersion may matter to its structure, and was left out, so any weakly bound layers or chains may lie too far apart. In r²SCAN, LAK and HSE06 its Fermi surface is small, so a slight shift of its bands or slight doping could change these values greatly. The mean Hall coefficient's sign depends on the scattering: r²SCAN's for equal paths is the opposite of that for the phonons' own scattering in PBEsol, and so may be wrong. In r²SCAN its bands' parts of the mean Hall coefficient for equal paths nearly cancel, so unequal scattering could change even its sign.", "r²SCAN": -150.0, "PBEsol": -46.5, "LAK": -52.3, "HSE06": -34.8, "r²SCAN with spin–orbit coupling": -8.19}], "agreement": {"margin": 0.05, "all methods": {"on_each_member's_sign": {"agree": 5, "disagree": 0}, "on_each_pair's_order": {"agree": 10, "disagree": 0}}, "PBEsol against r²SCAN": {"on_each_member's_sign": {"agree": 5, "disagree": 0}, "on_each_pair's_order": {"agree": 10, "disagree": 0}, "mean_difference": 53.8, "mean_absolute_difference_as_percent_of_the_mean_size": 69.5, "mean_absolute_difference_in_changes_between_members_as_percent_of_their_mean_size": 72.9}, "LAK against r²SCAN": {"on_each_member's_sign": {"agree": 5, "disagree": 0}, "on_each_pair's_order": {"agree": 10, "disagree": 0}, "mean_difference": 27.1, "mean_absolute_difference_as_percent_of_the_mean_size": 35.1, "mean_absolute_difference_in_changes_between_members_as_percent_of_their_mean_size": 39.2}, "HSE06 against r²SCAN": {"on_each_member's_sign": {"agree": 5, "disagree": 0}, "on_each_pair's_order": {"agree": 10, "disagree": 0}, "mean_difference": 51.9, "mean_absolute_difference_as_percent_of_the_mean_size": 67.1, "mean_absolute_difference_in_changes_between_members_as_percent_of_their_mean_size": 67.8}, "r²SCAN with spin–orbit coupling against r²SCAN": {"on_each_member's_sign": {"agree": 5, "disagree": 0}, "on_each_pair's_order": {"agree": 10, "disagree": 0}, "mean_difference": 55.5, "mean_absolute_difference_as_percent_of_the_mean_size": 71.8, "mean_absolute_difference_in_changes_between_members_as_percent_of_their_mean_size": 70.5}}}, {"quantity": "the mean weak-field Hall coefficient at 295 K, for the phonons' own scattering, in 1e-10 m³/C", "methods_and_checks": ["Plane-wave PAW DFT, on perfect crystals at zero pressure, some of which may really be disordered, or stable only at another pressure or temperature. The main method is r²SCAN. The linearised Boltzmann equation was solved at 295 K, at each functional's own 0 K lattice and without spin–orbit coupling, with harmonic phonons and their couplings from density-functional perturbation theory. It leaves out thermal expansion, anharmonicity, defects and all other scattering. The mean is a third of the Hall tensor's trace, and is negative for electrons. Our Hall coefficients missed their lab check, which was fixed beforehand for equal paths. In 15 nonmagnetic compounds at room temperature, two of them silicides and none an aluminide, the main method's differed from the measured ones by a median 59%, with one sign wrong, and 5 of 14 elements' signs were wrong too. For equal times the compounds' differed by 57%, with no sign wrong. With the phonons' own scattering they differed by 39%, with no sign wrong, in the 14 that gave a value. Most of the measurements are of films or were read off figures, and three doubtful ones were left out. Other studies of three of our worst misses, which we looked for only afterwards, differ from those used by up to tenfold and lie nearer to ours, so these figures may overstate our errors up to twofold."], "members": [{"member": "LaS (Fm-3m)", "note": "Dispersion may matter to its structure, and was left out, so any weakly bound layers or chains may lie too far apart.", "r²SCAN": -2.93, "PBEsol": -2.83, "RPBE": -3.01}, {"member": "LaSe (Fm-3m)", "note": "Dispersion may matter to its structure, and was left out, so any weakly bound layers or chains may lie too far apart.", "r²SCAN": -3.3, "PBEsol": -3.2, "RPBE": -3.42}, {"member": "LaSb (Fm-3m)", "note": "Dispersion may matter to its structure, and was left out, so any weakly bound layers or chains may lie too far apart. In r²SCAN, LAK, HSE06 and r²SCAN with spin–orbit coupling its Fermi surface is small, so a slight shift of its bands or slight doping could change these values greatly. In PBEsol the program puts the Hall tensor's numerical error at over 5%. In r²SCAN the resistivity hadn't converged with the scattering's mesh.", "r²SCAN": -208.0, "PBEsol": -5.01, "RPBE": -65.8}, {"member": "LaTe (Fm-3m)", "note": "Dispersion may matter to its structure, and was left out, so any weakly bound layers or chains may lie too far apart.", "r²SCAN": -3.95, "PBEsol": -3.78, "RPBE": -4.05}, {"member": "LaBi (Fm-3m)", "note": "Dispersion may matter to its structure, and was left out, so any weakly bound layers or chains may lie too far apart. In r²SCAN, LAK and HSE06 its Fermi surface is small, so a slight shift of its bands or slight doping could change these values greatly. In PBEsol the program puts the Hall tensor's numerical error at over 5%. In r²SCAN the resistivity hadn't converged with the scattering's mesh. With the phonons' scattering, the methods disagree on the mean Hall coefficient's sign.", "r²SCAN": -112.0, "PBEsol": 3.69, "RPBE": -31.6}], "agreement": {"margin": 0.05, "all methods": {"on_each_member's_sign": {"agree": 4, "disagree": 1}, "on_each_pair's_order": {"agree": 7, "disagree": 3}}, "PBEsol against r²SCAN": {"on_each_member's_sign": {"agree": 4, "disagree": 1}, "on_each_pair's_order": {"agree": 7, "disagree": 3}, "mean_difference": 63.8, "mean_absolute_difference_as_percent_of_the_mean_size": 96.6, "mean_absolute_difference_in_changes_between_members_as_percent_of_their_mean_size": 100.5}, "RPBE against r²SCAN": {"on_each_member's_sign": {"agree": 5, "disagree": 0}, "on_each_pair's_order": {"agree": 10, "disagree": 0}, "mean_difference": 44.5, "mean_absolute_difference_as_percent_of_the_mean_size": 67.5, "mean_absolute_difference_in_changes_between_members_as_percent_of_their_mean_size": 70.4}}}, {"quantity": "the transverse magnetoresistance at 295 K, in 10 T and for a path of 10 nm, in %", "methods_and_checks": ["Plane-wave PAW DFT, on perfect crystals at zero pressure, some of which may really be disordered, or stable only at another pressure or temperature. The main method is r²SCAN. Every method takes the main one's 0 K lattice. The transport is semiclassical, and the scattering isn't calculated: all states are assumed to have equal paths. It's a mean over three axes at right angles, and has no lab check."], "members": [{"member": "LaS (Fm-3m)", "note": "Dispersion may matter to its structure, and was left out, so any weakly bound layers or chains may lie too far apart.", "r²SCAN": 0.14, "PBEsol": 0.12, "LAK": 0.14, "HSE06": 0.12, "r²SCAN with spin–orbit coupling": 0.14}, {"member": "LaSe (Fm-3m)", "note": "Dispersion may matter to its structure, and was left out, so any weakly bound layers or chains may lie too far apart.", "r²SCAN": 0.21, "PBEsol": 0.18, "LAK": 0.25, "HSE06": 0.26, "r²SCAN with spin–orbit coupling": 0.21}, {"member": "LaSb (Fm-3m)", "note": "Dispersion may matter to its structure, and was left out, so any weakly bound layers or chains may lie too far apart. In r²SCAN, LAK, HSE06 and r²SCAN with spin–orbit coupling its Fermi surface is small, so a slight shift of its bands or slight doping could change these values greatly.", "r²SCAN": 8.2, "PBEsol": 3.8, "LAK": 8.4, "HSE06": 5.9, "r²SCAN with spin–orbit coupling": 3.8}, {"member": "LaTe (Fm-3m)", "note": "Dispersion may matter to its structure, and was left out, so any weakly bound layers or chains may lie too far apart.", "r²SCAN": 0.54, "PBEsol": 0.45, "LAK": 0.64, "HSE06": 0.69, "r²SCAN with spin–orbit coupling": 0.46}, {"member": "LaBi (Fm-3m)", "note": "Dispersion may matter to its structure, and was left out, so any weakly bound layers or chains may lie too far apart. In r²SCAN, LAK and HSE06 its Fermi surface is small, so a slight shift of its bands or slight doping could change these values greatly.", "r²SCAN": 7.2, "PBEsol": 3.4, "LAK": 4.8, "HSE06": 4.7, "r²SCAN with spin–orbit coupling": 2.3}], "agreement": {"margin": 0.01, "all methods": {"on_each_member's_sign": {"agree": 5, "disagree": 0}, "on_each_pair's_order": {"agree": 10, "disagree": 0}}, "PBEsol against r²SCAN": {"on_each_member's_sign": {"agree": 5, "disagree": 0}, "on_each_pair's_order": {"agree": 10, "disagree": 0}, "mean_difference": -1.67, "mean_absolute_difference_as_percent_of_the_mean_size": 51.2, "mean_absolute_difference_in_changes_between_members_as_percent_of_their_mean_size": 54.2}, "LAK against r²SCAN": {"on_each_member's_sign": {"agree": 5, "disagree": 0}, "on_each_pair's_order": {"agree": 10, "disagree": 0}, "mean_difference": -0.412, "mean_absolute_difference_as_percent_of_the_mean_size": 16.8, "mean_absolute_difference_in_changes_between_members_as_percent_of_their_mean_size": 22.9}, "HSE06 against r²SCAN": {"on_each_member's_sign": {"agree": 5, "disagree": 0}, "on_each_pair's_order": {"agree": 10, "disagree": 0}, "mean_difference": -0.924, "mean_absolute_difference_as_percent_of_the_mean_size": 30.8, "mean_absolute_difference_in_changes_between_members_as_percent_of_their_mean_size": 33.1}, "r²SCAN with spin–orbit coupling against r²SCAN": {"on_each_member's_sign": {"agree": 5, "disagree": 0}, "on_each_pair's_order": {"agree": 10, "disagree": 0}, "mean_difference": -1.88, "mean_absolute_difference_as_percent_of_the_mean_size": 57.6, "mean_absolute_difference_in_changes_between_members_as_percent_of_their_mean_size": 61.4}}}]}